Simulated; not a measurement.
{"formula": "Ba3Ti2VO9", "space_group": "C2/m", "property": "magnetic ordering temperature, exchange couplings and magnons", "method": {"name": "r²SCAN+U (U = 1.4 eV on Ti and 1 eV on V) fit to collinear orders' energies, with a classical Monte Carlo", "program": "The DFT code and UppASD 6.0.2", "known_error": "On oxides and fluorides with a U it was mostly too low, and came within a quarter of the measured ordering temperature for 7 of 9 in our first test but only 1 of 11 in a second, where it gave 0.1 to 2 times the measured one, and it was far too high for a ferromagnetic iodide."}, "notes": ["These values belong to the calculated collinear order, which may well not be the real one, and another order would have others.", "The couplings are from the energies of collinear orders, with the relaxed crystal held. 21 runs were made, in cells of up to 60 atoms. The k-meshes have 12 to 24 points.", "The model leaves out anisotropy, which can hold a collinear order against a small gain.", "The Curie–Weiss temperature is much rougher than an ordering temperature, and can have the wrong sign where couplings compete.", "A coupling's neighbours are the number of such pairs that an atom of its first site has, on average.", "With the same couplings, quantum spins S would have mean-field and Curie–Weiss temperatures (S + 1)/S times as large as these classical ones.", "With a U the couplings and magnons may still be too strong. Classical spins order too low, which can hide that in the temperature.", "The remaining notes are on the crystal's structure and ground state.", "r²SCAN+U can choose the wrong magnetic order, or give one to a crystal that really has none.", "A U can give moments to a compound with one d electron that really has none, as it does the metal SrVO₃, and VO₂, whose ions really pair.", "With a U, an order of the d orbitals can distort a crystal far more than it really does."], "caution": "Some of these results are doubtful; see the notes after them.", "values": {"neel_temperature_K": null, "mean_field_temperature_K": null, "curie_weiss_temperature_K": -39, "model_keeps_the_order": false, "magnon_bandwidth_meV": null, "mean_spins_with_what_they_induce_μB": {"V": 1.0}, "chief_couplings": [{"pair": "V–V", "distance_Å": 5.64, "neighbours": 2, "spins": "opposed", "J_meV": 0.06}, {"pair": "V–V", "distance_Å": 5.66, "neighbours": 2, "spins": "opposed", "J_meV": -4.67}, {"pair": "V–V", "distance_Å": 8.88, "neighbours": 2, "spins": "opposed", "J_meV": -0.22}, {"pair": "V–V", "distance_Å": 8.96, "neighbours": 2, "spins": "parallel", "J_meV": -0.2}]}, "structure": {"cell": {"a": 9.744, "b": 5.663, "c": 6.913, "beta": 90.57}, "sites": [["Ba", "2a", 0, 0, 0], ["Ba", "4i", 0.3329, 0, 0.3345], ["Ti", "4i", 0.3378, 0, 0.8335], ["V", "2c", 0, 0, 0.5], ["O", "2b", 0, 0.5, 0], ["O", "4e", 0.25, 0.25, 0], ["O", "4i", 0.1544, 0, 0.6586], ["O", "8j", 0.0875, 0.2549, 0.3312]], "relaxed_in": "r²SCAN+U (U = 1.4 eV on Ti and 1 eV on V)", "starting_structure": "a calculated one from the Alexandria database"}, "ground_state": {"method": "r²SCAN+U", "program": "dft", "energy_above_hull_meV_per_atom": 29, "magnetic_order": "antiferromagnetic"}, "notes_on_the_results": {"notes": ["They are fitted to E = −Σ J e·e over pairs of unit vectors, so a positive J favours parallel spins. There are 9 couplings, out to 9.0 Å, which take in those of longer bonds. Of the couplings, 5 are too small to tell from none, and taken as none. The fit has no separate term for one bond within that reach, at 8.96 Å, so its coupling is either missing or taken in by others. The fit misses the energies by 0.05 meV per spin, where those energies span 9.9 meV per spin.", "All of one atom's couplings add up to: V +9.27 meV. In such a sum each counts as positive where it favours this order. In the model, parallel spins lie 9.7 meV per spin above this order, with the structure held.", "Cooled in UppASD, the model ends in a spiral or canted state, 0.45 meV per spin below this order. That gain is 8.8% of the cooled state's energy. In that state the V–V pairs at 5.64 Å that are opposed in this order have a mean cosine of +0.07, and the V–V pairs at 8.96 Å that are parallel in this order have a mean cosine of −0.99.", "In a classical Monte Carlo (UppASD) the cooled state orders at 15 K, against 39 K in mean field. Since that state isn't the collinear order that was calculated, neither of its temperatures is given as a value.", "The remaining notes are on the crystal's structure and ground state.", "The crystal's relaxation began in space group P-3m1 with 15 atoms in the primitive cell, and didn't keep that symmetry.", "The lowest calculated mixture of competing phases rests on the fitted energy of V, with which that metal's compounds are usually off by 0.1 eV for each of its atoms, and seldom by over 0.3. Alloys and other metal-rich compounds of V are left out in r²SCAN+U, and one of them might lower the mixture."]}, "run_times": {"this_property": ["r²SCAN+U single point, 21 runs (spin-polarised): from 14 s (30 atoms, 24 k-points) to 47 s (60 atoms, 16 k-points) on 16 vCPUs, summing to 11 min.", "UppASD, classical Heisenberg Monte Carlo temperature scan with the model's ground state (2 spins and 8 couplings per cell, supercells of some thousands of spins): 2.1 min on 16 vCPUs (AMD EPYC).", "Together these used 3.5 vCPU-hours."]}}